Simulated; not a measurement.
{"material": "Pd₂Si on InP(001)", "family": "semiconductors under one contact", "design": {"semiconductor": "InP", "face": "(001)", "contact": "Pd2Si"}, "name": "Pd₂Si on InP(001)", "semiconductor": "InP", "semiconductor_face": "(001)", "contact": "Pd2Si", "contact_structure": "Fe₂P type", "contact_space_group": "P-62m", "spin": "none, so any magnetic order is left out", "terminating_element": null, "segregated_element": null, "method": "Periodic cells of alternating semiconductor and contact, each with two interfaces and its own orientation of the contact, which takes the strain. The learned potential PET-MAD chose each cell's endings and arrangement. Our DFT code then relaxed all but the semiconductor's middle in r²SCAN (PAW, 480 eV). A barrier joins r²SCAN's Fermi level to the bulk's HSE06 band edges through the electrostatic potential in that middle, with spin–orbit coupling in the valence edge. It and the interface energy are means of the cell's two interfaces. The interface energy is against the bulk semiconductor and the strained contact, whose strain energy is the learned potential's, at the chemical potentials given, which are in the middle of any range that is left free, and against the pure element for any added atoms. That with no reservoir has each cell at the potentials that favour it least, of those that the two crystals allow. A relaxation has settled once its forces are under 0.12 eV/Å and the next step promises under 0.03 eV, or once they are under 0.35 eV/Å and two steps have gained under 0.03 eV.", "check_against_measurements": {"summary": "The calculated electron barriers were compared with 84 published values, for cleanly laid metals and a few silicides on 16 semiconductors, and their difference between two semiconductors under one contact was 0.42 eV off (root mean square), or 0.38 eV without two partly finished cases. Diamond, SiC, GaN and ZnO were then set aside, as their barriers had been 0.6 to 1.2 eV off in separate checks of changing the contact, and on the other eleven it was 0.30 eV off, against 0.58 eV for predicting none, with barriers that were 0.16 eV too low on average, and nearly 0.4 eV on ZnS, ZnTe and CdTe. The difference between two contacts on one III–V crystal was worse than predicting none, and so was that between two nitrides or other such compounds on Si or Ge. On Ge, counting a later comparison, six of the seven contacts that were calculated under 0.35 eV measure 0.49 to 0.60. The ordered alloys, InAs, GaSb, AlSb, AlP, BP, BAs, BeTe, CdSe, the polar faces of CdS, compound contacts on any of these but Si and Ge, hole barriers, interface energies and the effect of changing the face are unchecked.", "properties": {"electron barrier": {"bar": "missed, with an error in a change of 0.42 eV, against a bar of 0.40 and 1.50 for predicting no change, once two partly finished cases are counted", "least_change_taken_as_resolved": "0.45 eV"}}, "failed": {"a barrier's change between two contacts on one III–V crystal": "an error in a change of 0.22 eV, against a bar of 0.40 and 0.17 for predicting no change", "a barrier's change between two nitrides or other such compounds on Si or Ge": "an error in a change of 0.36 eV, against a bar of 0.40 and 0.26 for predicting no change"}}, "notes": ["with one cell, the barrier is that of the arrangement found, and another search could give a different one", "every interface is clean and at 0 K; the search lets the outer 3 to 4 Å of each crystal mix, which for a reactive metal can take up most or all of the contact, as that may be only 11 Å thick", "the search is short and can miss the lowest arrangement, and the barriers have no image lowering or band bending", "the k-mesh is shifted to leave out the zone's centre, so states at a band's very edge aren't sampled; a negative barrier means that the Fermi level lies in the band, and its size is rough", "VASP supplied the band edges' small steps from the k-mesh to the true extrema, and the spin–orbit shift"], "electron_barrier_eV": 0.35, "hole_barrier_eV": 0.99, "hse06_band_gap_eV": 1.34, "interface_energy_J_per_m2": 0.8, "interface_energy_with_no_reservoir_J_per_m2": 1.37, "values_are": "means over the cells", "cells_without_a_result": 0, "barrier_standard_error_eV": 0.14, "barrier_standard_error_is": "from the 0.14 eV by which such a contact's cells usually scatter", "chemical_potentials_against_the_elements_eV": {"In": -0.38, "P": -0.38, "Pd": -0.52, "Si": -1.04}, "cells": [{"contact_face": "(10-10)", "contact_strains_percent": [2.0, -5.7], "area_angstrom2": 87.1, "formula": "In49P45Pd65Si28", "electron_barrier_eV": 0.35, "hole_barrier_eV": 0.99, "interface_energy_J_per_m2": 0.8, "k_mesh": [4, 4, 1], "largest_force_eV_per_angstrom": 0.065, "relaxation_settled": true, "thickest_mixed_layer_angstrom": 0.4, "contact_atoms": 93, "contact_atoms_over_3.6_angstrom_from_the_semiconductors": 61, "structure_from_the_learned_potential": {"lattice_angstrom": [[4.174, 8.349, 0.0], [-8.349, 4.174, 0.0], [-4.482, 0.533, 42.613]], "species": ["Pd", "Pd", "Pd", "Pd", "Pd", "Pd", "Pd", "Si", "Si", "Pd", "Si", "Pd", "Pd", "Si", "Pd", "Pd", "Pd", "Pd", "Pd", "In", "In", "In", "Pd", "In", "In", "P", "P", "P", "P", "P", "In", "In", "In", "In", "In", "P", "P", "P", "P", "P", "In", "In", "In", "In", "In", "P", "P", "P", "P", "P", "In", "In", "In", "In", "In", "P", "P", "P", "P", "P", "In", "In", "In", "In", "In", "P", "P", "P", "P", "P", "In", "In", "In", "In", "In", "P", "P", "P", "P", "P", "In", "In", "In", "In", "In", "P", "P", "P", "P", "P", "In", "In", "In", "In", "In", "P", "P", "P", "P", "P", "In", "In", "In", "In", "In", "P", "P", "P", "P", "P", "In", "Pd", "In", "In", "In", "Pd", "Pd", "Pd", "Pd", "Si", "Si", "Pd", "Pd", "Pd", "Pd", "Si", "Si", "Pd", "Pd", "Pd", "Pd", "Pd", "Pd", "Pd", "Pd", "Si", "Si", "Si", "Si", "Pd", "Pd", "Pd", "Pd", "Pd", "Pd", "Pd", "Pd", "Si", "Si", "Si", "Si", "Pd", "Pd", "Pd", "Pd", "Pd", "Pd", "Pd", "Pd", "Si", "Si", "Si", "Si", "Pd", "Pd", "Pd", "Pd", "Pd", "Pd", "Pd", "Pd", "Si", "Si", "Si", "Si", "Pd", "Pd", "Pd", "Pd", "Pd", "Pd", "Pd", "Pd", "Si", "Si", "Si", "Si"], "cartesian_positions_angstrom": [[-1.91, 2.015, -17.313], [-0.782, 9.434, -17.256], [1.532, 3.078, -17.18], [-3.886, 8.347, -17.206], [0.265, 0.823, -16.086], [1.3, 8.165, -16.006], [-4.651, 6.134, -15.703], [-0.417, 3.142, -15.791], [-2.6, 9.726, -15.696], [-1.77, 7.325, -15.598], [-3.647, 2.402, -15.644], [-4.775, 10.706, -15.569], [0.559, 5.402, -15.536], [-5.593, 8.433, -15.458], [-5.819, 3.572, -15.353], [-2.343, 4.494, -15.359], [-1.818, 1.873, -14.199], [1.33, 2.709, -14.168], [-0.812, 9.533, -14.05], [0.662, 7.42, -13.595], [-7.967, 4.05, -13.545], [-4.191, 4.471, -13.35], [2.483, 5.256, -13.32], [-3.244, 8.223, -13.292], [-0.67, 4.394, -13.19], [0.004, 2.045, -12.037], [-4.25, 2.215, -12.024], [-4.143, 10.412, -11.918], [-4.118, 6.4, -11.716], [-0.012, 6.159, -11.514], [-2.154, 2.041, -10.531], [-6.324, 6.325, -10.389], [-2.023, 10.451, -10.38], [2.213, 6.186, -10.256], [-2.155, 6.272, -10.119], [2.1, 8.366, -8.926], [-6.276, 4.206, -8.916], [-2.096, 4.064, -8.876], [-6.249, 8.308, -8.787], [-2.082, 8.424, -8.796], [0.04, 8.36, -7.383], [-4.195, 4.154, -7.405], [-4.165, 8.35, -7.321], [-0.001, 0.022, -7.415], [-0.026, 4.157, -7.37], [-4.173, 2.087, -5.904], [-4.166, 6.231, -5.906], [-4.179, 10.469, -5.909], [0.0, 2.076, -5.9], [0.0, 6.261, -5.918], [2.087, 6.262, -4.428], [-2.087, 2.087, -4.428], [-2.087, 6.262, -4.428], [-2.087, 10.436, -4.428], [-6.262, 6.262, -4.428], [2.087, 8.349, -2.952], [-2.087, 4.174, -2.952], [-2.087, 8.349, -2.952], [-6.262, 4.174, -2.952], [2.087, 4.174, -2.952], [-4.174, 8.349, -1.476], [0.0, 0.0, -1.476], [0.0, 4.174, -1.476], [0.0, 8.349, -1.476], [-4.174, 4.174, -1.476], [-4.174, 10.436, 0.0], [0.0, 2.087, 0.0], [0.0, 6.262, 0.0], [-4.174, 2.087, 0.0], [-4.174, 6.262, 0.0], [-2.087, 6.262, 1.476], [-2.087, 10.436, 1.476], [-6.262, 6.262, 1.476], [2.087, 6.262, 1.476], [-2.087, 2.087, 1.476], [-2.087, 8.349, 2.952], [-6.262, 4.174, 2.952], [2.087, 4.174, 2.952], [2.087, 8.349, 2.952], [-2.087, 4.174, 2.952], [0.0, 4.174, 4.428], [0.0, 8.349, 4.428], [-4.174, 4.174, 4.428], [-4.174, 8.349, 4.428], [0.0, 0.0, 4.428], [-0.0, 6.259, 5.916], [-4.162, 2.081, 5.896], [-4.179, 6.262, 5.904], [-4.189, 10.441, 5.9], [0.01, 2.088, 5.915], [-6.253, 6.277, 7.402], [2.086, 6.27, 7.398], [-2.084, 2.072, 7.383], [-2.098, 6.243, 7.382], [-2.087, 10.446, 7.344], [-2.112, 8.366, 8.812], [-6.241, 4.157, 8.841], [-2.155, 4.149, 8.853], [-6.217, 8.368, 8.888], [2.13, 8.352, 8.904], [-0.029, 4.149, 10.247], [-0.032, 8.402, 10.268], [-8.264, 4.137, 10.382], [-4.216, 4.199, 10.404], [-4.124, 8.373, 10.402], [-0.244, 6.223, 11.736], [0.066, 2.112, 11.777], [-4.086, 6.275, 11.896], [-3.977, 10.41, 11.983], [-0.102, 10.463, 11.988], [1.95, 6.972, 12.76], [-2.115, 6.118, 13.122], [-1.954, 1.467, 13.226], [-6.21, 6.585, 13.293], [-1.568, 8.63, 13.483], [-2.132, 11.187, 13.506], [-3.442, 3.689, 13.772], [0.212, 4.641, 13.844], [-4.967, 9.362, 14.084], [-1.857, 4.896, 15.253], [-3.782, 11.076, 15.352], [-3.961, 6.108, 15.237], [2.326, 8.043, 15.317], [-7.264, 4.975, 15.249], [-0.61, 7.032, 15.445], [1.436, 5.796, 15.503], [-5.125, 3.96, 15.408], [0.024, 9.851, 15.536], [-1.17, 2.504, 15.604], [-6.316, 7.594, 15.804], [-2.865, 8.684, 15.858], [-3.234, 3.707, 16.976], [-0.147, 4.646, 16.984], [-5.073, 9.821, 17.011], [-2.028, 10.963, 17.097], [0.583, 2.258, 17.328], [-2.418, 1.25, 17.321], [-4.403, 7.491, 17.319], [-1.023, 8.605, 17.392], [-2.287, 6.286, 17.665], [-5.497, 5.294, 17.551], [1.014, 7.108, 17.724], [3.963, 8.279, 17.618], [-1.282, 3.008, 18.929], [-0.08, 10.37, 18.99], [1.869, 4.08, 18.875], [-3.2, 9.248, 18.967], [-0.296, 5.45, 19.264], [-3.404, 4.444, 19.27], [2.948, 6.479, 19.288], [-6.547, 3.359, 19.329], [-0.919, 7.755, 19.669], [-4.23, 6.703, 19.632], [2.133, 8.749, 19.674], [-7.35, 5.637, 19.623], [-2.09, 5.653, 21.143], [-5.215, 4.55, 21.131], [1.098, 6.661, 21.315], [-4.114, 11.854, 21.25], [-2.889, 8.038, 21.169], [-6.065, 6.998, 21.172], [0.335, 9.109, 21.272], [-0.768, 1.794, 21.231], [0.186, 4.02, 21.161], [-2.889, 2.987, 21.247], [-5.029, 9.179, 21.151], [-1.817, 10.222, 21.229], [-1.056, 7.749, 22.729], [-4.236, 6.666, 22.736], [2.185, 8.8, 22.826], [-7.245, 5.646, 22.811], [-0.329, 5.459, 23.11], [-3.306, 4.438, 23.137], [2.878, 6.502, 23.094], [-6.502, 3.364, 23.074], [-3.364, 9.251, 23.412], [1.894, 4.118, 23.445], [-0.107, 10.349, 23.514], [-1.118, 3.039, 23.461], [-2.328, 6.238, 24.723], [-5.322, 5.05, 24.751], [0.836, 7.39, 24.806], [4.027, 8.518, 24.97], [-1.42, 8.528, 24.968], [-4.626, 7.466, 25.093], [-2.232, 1.33, 25.133], [0.99, 2.405, 25.191]]}, "structure_relaxed_in_r2scan": {"lattice_angstrom": [[4.174, 8.349, 0.0], [-8.349, 4.174, 0.0], [-4.507, 0.538, 42.598]], "species": ["Pd", "Pd", "Pd", "Pd", "Pd", "Pd", "Pd", "Si", "Si", "Pd", "Si", "Pd", "Pd", "Si", "Pd", "Pd", "Pd", "Pd", "Pd", "In", "In", "In", "Pd", "In", "In", "P", "P", "P", "P", "P", "In", "In", "In", "In", "In", "P", "P", "P", "P", "P", "In", "In", "In", "In", "In", "P", "P", "P", "P", "P", "In", "In", "In", "In", "In", "P", "P", "P", "P", "P", "In", "In", "In", "In", "In", "P", "P", "P", "P", "P", "In", "In", "In", "In", "In", "P", "P", "P", "P", "P", "In", "In", "In", "In", "In", "P", "P", "P", "P", "P", "In", "In", "In", "In", "In", "P", "P", "P", "P", "P", "In", "In", "In", "In", "In", "P", "P", "P", "P", "P", "In", "Pd", "In", "In", "In", "Pd", "Pd", "Pd", "Pd", "Si", "Si", "Pd", "Pd", "Pd", "Pd", "Si", "Si", "Pd", "Pd", "Pd", "Pd", "Pd", "Pd", "Pd", "Pd", "Si", "Si", "Si", "Si", "Pd", "Pd", "Pd", "Pd", "Pd", "Pd", "Pd", "Pd", "Si", "Si", "Si", "Si", "Pd", "Pd", "Pd", "Pd", "Pd", "Pd", "Pd", "Pd", "Si", "Si", "Si", "Si", "Pd", "Pd", "Pd", "Pd", "Pd", "Pd", "Pd", "Pd", "Si", "Si", "Si", "Si", "Pd", "Pd", "Pd", "Pd", "Pd", "Pd", "Pd", "Pd", "Si", "Si", "Si", "Si"], "cartesian_positions_angstrom": [[-1.894, 2.037, -17.301], [-0.735, 9.471, -17.256], [1.534, 3.078, -17.212], [-3.873, 8.373, -17.205], [0.279, 0.856, -16.087], [1.327, 8.19, -15.976], [-4.678, 6.163, -15.733], [-0.401, 3.191, -15.808], [-2.572, 9.763, -15.725], [-1.75, 7.358, -15.64], [-3.627, 2.438, -15.64], [-4.756, 10.72, -15.541], [0.56, 5.426, -15.506], [-5.621, 8.456, -15.503], [-5.79, 3.608, -15.367], [-2.351, 4.537, -15.387], [-1.765, 1.938, -14.217], [1.314, 2.755, -14.167], [-0.83, 9.576, -14.075], [0.529, 7.413, -13.59], [-7.876, 4.069, -13.549], [-4.137, 4.371, -13.323], [2.475, 5.262, -13.336], [-3.26, 8.214, -13.346], [-0.704, 4.375, -13.163], [-0.004, 2.024, -12.02], [-4.218, 2.169, -11.966], [-4.169, 10.416, -11.954], [-4.146, 6.382, -11.764], [-0.038, 6.154, -11.492], [-2.144, 2.006, -10.489], [-6.313, 6.313, -10.401], [-2.043, 10.432, -10.4], [2.207, 6.171, -10.262], [-2.195, 6.27, -10.134], [2.107, 8.334, -8.897], [-6.284, 4.192, -8.926], [-2.105, 4.064, -8.875], [-6.253, 8.294, -8.793], [-2.103, 8.418, -8.801], [0.029, 8.347, -7.39], [-4.202, 4.145, -7.414], [-4.172, 8.342, -7.319], [0.007, 0.011, -7.408], [-0.034, 4.161, -7.377], [-4.176, 2.08, -5.904], [-4.17, 6.225, -5.904], [-4.179, 10.459, -5.899], [0.0, 2.077, -5.9], [-0.003, 6.259, -5.911], [2.087, 6.262, -4.428], [-2.087, 2.087, -4.428], [-2.087, 6.262, -4.428], [-2.087, 10.436, -4.428], [-6.262, 6.262, -4.428], [2.087, 8.349, -2.952], [-2.087, 4.174, -2.952], [-2.087, 8.349, -2.952], [-6.262, 4.174, -2.952], [2.087, 4.174, -2.952], [-4.174, 8.349, -1.476], [0.0, 0.0, -1.476], [0.0, 4.174, -1.476], [0.0, 8.349, -1.476], [-4.174, 4.174, -1.476], [-4.174, 10.436, 0.0], [0.0, 2.087, 0.0], [0.0, 6.262, 0.0], [-4.174, 2.087, 0.0], [-4.174, 6.262, 0.0], [-2.087, 6.262, 1.476], [-2.087, 10.436, 1.476], [-6.262, 6.262, 1.476], [2.087, 6.262, 1.476], [-2.087, 2.087, 1.476], [-2.087, 8.349, 2.952], [-6.262, 4.174, 2.952], [2.087, 4.174, 2.952], [2.087, 8.349, 2.952], [-2.087, 4.174, 2.952], [0.0, 4.174, 4.428], [0.0, 8.349, 4.428], [-4.174, 4.174, 4.428], [-4.174, 8.349, 4.428], [0.0, 0.0, 4.428], [0.002, 6.26, 5.912], [-4.166, 2.078, 5.893], [-4.182, 6.264, 5.9], [-4.194, 10.44, 5.9], [0.001, 2.089, 5.917], [-6.255, 6.28, 7.399], [2.082, 6.272, 7.407], [-2.093, 2.063, 7.391], [-2.096, 6.251, 7.377], [-2.09, 10.434, 7.342], [-2.108, 8.36, 8.829], [-6.247, 4.152, 8.821], [-2.163, 4.158, 8.838], [-6.218, 8.368, 8.89], [2.111, 8.346, 8.925], [-0.045, 4.143, 10.227], [-0.043, 8.398, 10.319], [-8.258, 4.136, 10.372], [-4.224, 4.199, 10.386], [-4.127, 8.375, 10.41], [-0.219, 6.185, 11.772], [0.066, 2.107, 11.744], [-4.119, 6.265, 11.873], [-3.955, 10.425, 11.967], [-0.1, 10.502, 12.007], [1.968, 6.968, 12.797], [-2.131, 6.06, 13.11], [-1.917, 1.511, 13.231], [-6.23, 6.577, 13.287], [-1.611, 8.606, 13.486], [-2.135, 11.174, 13.537], [-3.501, 3.667, 13.785], [0.222, 4.671, 13.865], [-4.919, 9.384, 14.103], [-1.85, 4.902, 15.272], [-3.79, 11.098, 15.381], [-3.946, 6.088, 15.261], [2.32, 8.071, 15.316], [-7.294, 5.003, 15.274], [-0.583, 7.044, 15.426], [1.462, 5.797, 15.527], [-5.16, 3.998, 15.43], [0.02, 9.839, 15.588], [-1.193, 2.524, 15.633], [-6.283, 7.602, 15.804], [-2.855, 8.666, 15.878], [-3.25, 3.722, 16.982], [-0.126, 4.636, 16.973], [-5.054, 9.829, 17.007], [-2.021, 10.958, 17.095], [0.591, 2.261, 17.334], [-2.416, 1.234, 17.338], [-4.396, 7.477, 17.333], [-1.007, 8.584, 17.406], [-2.254, 6.284, 17.632], [-5.518, 5.291, 17.569], [1.024, 7.076, 17.741], [3.991, 8.26, 17.64], [-1.301, 3.009, 18.9], [-0.087, 10.368, 18.993], [1.895, 4.077, 18.86], [-3.182, 9.256, 18.95], [-0.3, 5.437, 19.259], [-3.4, 4.437, 19.283], [2.96, 6.487, 19.296], [-6.559, 3.365, 19.334], [-0.922, 7.736, 19.67], [-4.196, 6.695, 19.622], [2.138, 8.754, 19.673], [-7.359, 5.65, 19.635], [-2.088, 5.642, 21.144], [-5.208, 4.554, 21.109], [1.112, 6.66, 21.315], [-4.124, 11.87, 21.273], [-2.873, 8.027, 21.163], [-6.043, 7.007, 21.149], [0.32, 9.103, 21.27], [-0.769, 1.781, 21.246], [0.192, 4.004, 21.142], [-2.872, 2.971, 21.249], [-5.0, 9.173, 21.133], [-1.835, 10.216, 21.223], [-1.059, 7.728, 22.735], [-4.216, 6.676, 22.723], [2.174, 8.789, 22.822], [-7.224, 5.651, 22.794], [-0.344, 5.448, 23.074], [-3.306, 4.444, 23.11], [2.87, 6.488, 23.067], [-6.49, 3.372, 23.057], [-3.37, 9.261, 23.417], [1.901, 4.136, 23.434], [-0.124, 10.334, 23.497], [-1.094, 3.031, 23.464], [-2.348, 6.238, 24.741], [-5.309, 5.078, 24.739], [0.819, 7.418, 24.817], [4.025, 8.57, 24.95], [-1.436, 8.534, 24.97], [-4.585, 7.492, 25.068], [-2.262, 1.329, 25.097], [0.974, 2.429, 25.156]]}}], "notes_on_the_results": {"notes": ["the search could add or remove atoms at the chemical potentials given, as if from a reservoir, and the interface energy includes what that gained; had the two crystals been their only source, with pure elements left over, the same cells would give 1.37 J/m², or less if those elements reacted in turn"]}, "run_times": ["structure search with the learned potential PET-MAD, 2 runs (187 to 221 atoms): 900 to 1,292 s each on 16 vCPUs (AMD EPYC).", "r²SCAN relaxation in our DFT code (187 atoms): 224 s on 16 vCPUs (AMD EPYC).", "r²SCAN single point in our DFT code (187 atoms): 479 s on 60 vCPUs (AMD EPYC)."]}